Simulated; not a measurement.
{"formula": "Y2RhPtSi4", "space_group": "Amm2", "property": "electric field gradients and quadrupole couplings", "method": {"name": "r²SCAN", "program": "dft", "known_error": "These runs use's own PAW data, which differ from the ground state's."}, "notes": ["The gradients are for atoms at rest. Vzz is the tensor's principal value of largest size. A site's number counts its element's sites in the structure's order.", "Spin–orbit coupling is left out, which can move the gradients at and beside Pt. In our tests it moved some heavy elements' by next to nothing, and Bi's in Bi₂Se₃ by over half.", "We haven't compared a gradient at Pt with measurement, so the known error doesn't cover it."], "caution": "Some of these results are doubtful; see the notes after them.", "values": {"sites": {"Y1": {"Vzz_1e21_V_per_m2": 2.95, "asymmetry": 0.29}, "Y2": {"Vzz_1e21_V_per_m2": 3.65, "asymmetry": 0.27}, "Rh": {"Vzz_1e21_V_per_m2": 1.02, "asymmetry": 0.23}, "Pt": {"Vzz_1e21_V_per_m2": 3.3, "asymmetry": 0.36, "Vzz_axis": "along b"}, "Si1": {"Vzz_1e21_V_per_m2": 2.32, "asymmetry": 0.88}, "Si2": {"Vzz_1e21_V_per_m2": -3.16, "asymmetry": 0.87}, "Si3": {"Vzz_1e21_V_per_m2": 2.83, "asymmetry": 0.9}, "Si4": {"Vzz_1e21_V_per_m2": 2.55, "asymmetry": 0.69}}}, "structure": {"cell": {"a": 4.152, "b": 4.122, "c": 16.703}, "sites": [["Y", "2a", 0, 0, 0], ["Y", "2b", 0.5, 0, 0.2091], ["Rh", "2a", 0, 0, 0.7829], ["Pt", "2b", 0.5, 0, 0.4303], ["Si", "2a", 0, 0, 0.354], ["Si", "2a", 0, 0, 0.6431], ["Si", "2b", 0.5, 0, 0.5711], ["Si", "2b", 0.5, 0, 0.8524]], "relaxed_in": "r²SCAN", "starting_structure": "a calculated one from the Open Quantum Materials Database"}, "ground_state": {"method": "r²SCAN", "program": "dft", "energy_above_hull_meV_per_atom": 26, "magnetic_order": "none"}, "notes_on_the_results": {"notes": ["By Löwdin's projections in the DFT code, Pt's d orbitals hold 8.93 electrons, and dxy + dx²−y² − (dxz + dyz)/2 − dz² is 0.00, with z along the axis of Vzz. These counts move charge from anions to cations, so they compare only between sites with like neighbours, and to about 0.03 electron. A positive imbalance makes Vzz more positive, but uneven p orbitals, which aren't counted, often outweigh it.", "The gradient at Pt is what is left of large parts that cancel.", "At Y1, Y2, Rh, Si1, Si2, Si3 and Si4, a coarser mesh of k-points may change the gradient by up to a quarter, or by 0.04 × 10²¹ V/m² where it is small.", "Where the asymmetry is near 1, Vzz's sign and axis say little."]}, "run_times": {"this_property": ["r²SCAN single point with electric field gradients (8 atoms, 2,750 k-points): 4.4 min on 4 vCPUs (Intel Xeon).", "r²SCAN single point with electric field gradients on a coarser k-mesh as a check (8 atoms, 1,296 k-points): 80 s on 4 vCPUs (Intel Xeon).", "r²SCAN single point (8 atoms, 576 k-points): 26 s on 4 vCPUs (AMD EPYC).", "Together these used 25 vCPU-minutes."]}}